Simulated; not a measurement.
{"subject": "Segregation of Zr to the coincidence interface of Cu(111) with two sheets of graphene", "series": ["Guests at the coincidence interface of Cu(111) with two sheets of graphene, in which the guest changes", "Zr at the interfaces of Cu (fcc), in which the other material or the faces that meet changes"], "method": "Plane-wave PAW r²SCAN+rVV10, at a cutoff of 450 eV, with no spin–orbit coupling, zero-point energy or entropy. The periodic cell has 136 sites and one guest for every 0.66 nm² of the interface, 8.7 Å from its images. Its size is fixed, and its second interface, whose atoms are held, is 15.5 Å away across the Cu. The learned potential PET-MAD proposed forms at the interface from 23 starts. r²SCAN+rVV10 relaxed 6 of those forms, mostly the likeliest to be lowest. The perfect crystal, in a cell of 108 sites, was searched likewise. The starts had the guest both on sites and in holes, and an atom that it replaces goes to the perfect crystal. A guest beside a vacancy wasn't tried, and a large one may lie lower there. Nor was it tried on the sites of the C or inside that, where it may lie lower. Relaxations ran to 0.015 eV/Å, looser than the program's default, on 6 k-points with a Gaussian smearing of 0.25 eV. Each energy is a single point on 36 k-points, at a smearing of 0.15 eV, with a search for lower electronic states, extrapolated to no smearing. In those the program solves a few k-points and interpolates to the rest, which isn't its default, and the search's trials take a coarser mesh. The other cells' meshes are about as dense. The other methods are such single points on r²SCAN+rVV10's lowest structures, scaled to their own volume of Cu: rev-vdW-DF2 (390 eV, lengths × 1.0138) and RPBE+D4 (390 eV, lengths × 0.998). Neighbours are an element's atoms up to 1.25 times as far as its nearest. A segregation energy is a form's energy less that of the guest's lowest form in the perfect crystal, so a negative one means that the interface binds it. Whether the guest would dissolve or precipitate isn't tested.", "known_errors": "In our tests on 6 cases at interfaces, twice the area moved the lowest segregation energy by 0.04 eV on average (8% of the mean size, and at most 0.11 eV), and the change in the work of separation by 0.07 eV on average (8% of the mean size, and at most 0.18 eV). Harder searches on other potentials found a form over 0.05 eV lower, in the bulk or at the interface, in none of 20 random cases, and on the faces in 4 of 20. None of those tests had a compound wire or SiO2. ", "lab_check": "Too few measurements could be compared to pass or fail our segregation energies at interfaces. Against the only one, a loosely measured enthalpy at Al's interface with Al₂O₃, r²SCAN bound the guest too weakly, by 57% of the measured size.", "clean_interface": {"method": "r²SCAN+rVV10", "surface_cells_of_wire_and_partner": [12, 13], "angle_between_their_shortest_lattice_vectors_deg": 16.1, "wire_strain_percent": 0, "partner_principal_strains_percent": [-1.5, -1.5], "wire_thickness_A": 15.5, "partner_thickness_A": 6.6, "wire_atoms_in_a_full_layer": 12, "wire_atoms_added_at_the_interface": 0, "wires_outer_layers": [{"atoms": 12, "spacing_from_the_partners_first_layer_A": 3.26}], "pairs_across_the_interface": {"Cu-C": {"shortest_A": 3.28}}, "work_of_separation_J_m2": 0.49, "work_of_parting_one_layer_within_the_wire_J_m2": 3.25, "found_by": "learned potentials' searches over translations and the number of the wire's atoms, with the lowest forms relaxed in r²SCAN+rVV10. The orientation and termination were chosen, and the interface was kept sharp."}, "in_the_perfect_crystal": [{"form": "in place of Cu", "r²SCAN+rVV10": {"site_without_the_guest": {"neighbours": "12 Cu at a mean 2.52 Å", "Voronoi_volume_A3": 11.3}, "guest_to_neighbours_A": {"Cu": [2.62, 2.62, 2.62, 2.62, 2.62, 2.62, 2.62, 2.62, 2.62, 2.62, 2.62, 2.62]}, "guest_Voronoi_volume_A3": 12.7, "largest_move_of_the_host_A": 0.11, "guest_Bader_charge_e": 1.51, "guest_Hirshfeld_moment_muB": 0.0}, "rev-vdW-DF2": {"guest_Hirshfeld_moment_muB": 0.0}, "RPBE+D4": {"guest_Hirshfeld_moment_muB": 0.0}}], "at_the_interface": [{"form": "in place of Cu, 0.7 Å from the plane", "such_places_per_nm2": 4.56, "r²SCAN+rVV10": {"site_without_the_guest": {"neighbours": "9 Cu at a mean 2.51 Å and 8 C at a mean 3.70 Å", "Voronoi_volume_A3": 14.2}, "guest_off_that_site_A": 0.92, "guest_to_neighbours_A": {"C": [2.65, 2.65, 2.67, 2.68, 2.69, 2.69], "Cu": [2.7, 2.7, 2.71, 2.71, 2.72, 2.72, 3.21, 3.22, 3.22]}, "guest_Voronoi_volume_A3": 15.0, "largest_move_of_the_host_A": 0.3, "guest_Bader_charge_e": 1.55, "guest_Hirshfeld_moment_muB": 0.0, "segregation_energy_eV": -1.14}, "rev-vdW-DF2": {"guest_Hirshfeld_moment_muB": 0.0}, "RPBE+D4": {"guest_Hirshfeld_moment_muB": 0.0}}, {"form": "in place of Cu, 3.7 Å from the plane", "such_places_per_nm2": 4.56, "r²SCAN+rVV10": {"site_without_the_guest": {"neighbours": "12 Cu at a mean 2.51 Å", "Voronoi_volume_A3": 11.2}, "guest_to_neighbours_A": {"Cu": [2.59, 2.6, 2.6, 2.61, 2.61, 2.61, 2.61, 2.61, 2.61, 2.74, 2.74, 2.75]}, "guest_Voronoi_volume_A3": 12.9, "largest_move_of_the_host_A": 0.32, "guest_Bader_charge_e": 1.54, "guest_Hirshfeld_moment_muB": 0.0, "segregation_energy_eV": -0.11}}, {"form": "in place of Cu, 3.7 Å from the plane (the tightest site)", "such_places_per_nm2": 4.56, "r²SCAN+rVV10": {"site_without_the_guest": {"neighbours": "12 Cu at a mean 2.51 Å", "Voronoi_volume_A3": 11.2}, "guest_to_neighbours_A": {"Cu": [2.59, 2.6, 2.6, 2.61, 2.61, 2.61, 2.61, 2.61, 2.61, 2.74, 2.74, 2.74]}, "guest_Voronoi_volume_A3": 12.9, "largest_move_of_the_host_A": 0.33, "guest_Bader_charge_e": 1.54, "guest_Hirshfeld_moment_muB": 0.0, "segregation_energy_eV": -0.1}}, {"form": "in place of Cu, 3.7 Å from the plane", "such_places_per_nm2": 4.56, "r²SCAN+rVV10": {"site_without_the_guest": {"neighbours": "12 Cu at a mean 2.51 Å", "Voronoi_volume_A3": 11.2}, "guest_to_neighbours_A": {"Cu": [2.59, 2.6, 2.6, 2.61, 2.61, 2.61, 2.61, 2.61, 2.61, 2.74, 2.74, 2.74]}, "guest_Voronoi_volume_A3": 12.9, "largest_move_of_the_host_A": 0.33, "guest_Bader_charge_e": 1.54, "guest_Hirshfeld_moment_muB": 0.0, "segregation_energy_eV": -0.1}}, {"form": "in place of Cu, 3.7 Å from the plane", "such_places_per_nm2": 4.56, "r²SCAN+rVV10": {"site_without_the_guest": {"neighbours": "12 Cu at a mean 2.51 Å", "Voronoi_volume_A3": 11.2}, "guest_to_neighbours_A": {"Cu": [2.59, 2.6, 2.6, 2.61, 2.61, 2.61, 2.61, 2.61, 2.61, 2.74, 2.74, 2.74]}, "guest_Voronoi_volume_A3": 12.9, "largest_move_of_the_host_A": 0.32, "guest_Bader_charge_e": 1.54, "guest_Hirshfeld_moment_muB": 0.0, "segregation_energy_eV": -0.09}}, {"form": "interstitial, on the plane", "such_places_per_nm2": 1.52, "r²SCAN+rVV10": {"nearest_site_of_the_clean_cell_A": 2.09, "guest_to_neighbours_A": {"C": [2.44, 2.44, 2.44, 2.45, 2.45, 2.45], "Cu": [2.45, 2.47, 2.48]}, "guest_Voronoi_volume_A3": 15.2, "largest_move_of_the_host_A": 0.37, "guest_Bader_charge_e": 1.62, "guest_Hirshfeld_moment_muB": 0.0, "segregation_energy_eV": 0.71}}], "lowest_form": {"segregation_energy_eV": {"r²SCAN+rVV10": -1.14, "rev-vdW-DF2": -0.85, "RPBE+D4": -1.13}, "agreement": "The methods agree on the sign. In r²SCAN+rVV10, rev-vdW-DF2 and RPBE+D4 the interface binds the guest. They span 0.29 eV, or 25% of the largest."}, "cohesion": {"method": "The cell is parted between its two materials by 13 Å of vacuum, with a dipole correction, and relaxed. The change in the work of separation is the guest's energy on the faces less that in its lowest form at the interface (Rice and Wang's measure), so a positive one strengthens it and a negative one embrittles it. This is ideal brittle parting, with no plasticity, and it matters only as far as the guest gathers there. r²SCAN+rVV10 relaxed 3 of the potential's forms on the faces. The two materials stay joined at the cell's second interface.", "lab_check": "This sort missed its lab check, of the sign of a guest's effect on adhesion. With the guest in the lowest form that counted on either face, r²SCAN (in some cases r²SCAN+rVV10) had the right sign in 12 of 13 cases where it lowers a measured adhesion, and in 6 of 11 where it raises one (3 of 11 before we found values on oxides' faces unsound, and stopped counting them). With the guest kept on the wire's face those were 9 of 13 and 9 of 11. Most of the measurements are loose, and a bare face can be far more reactive than a real one.", "doubts": ["Some of these results are doubtful; see the notes after them."], "with_the_guest_on_the_face_of_the_wire": {"form": "in place of Cu, 0.5 Å beyond the outermost plane of the face of Cu", "r²SCAN+rVV10": {"site_without_the_guest": {"neighbours": "9 Cu at a mean 2.51 Å"}, "guest_off_that_site_A": 0.47, "guest_to_neighbours_A": {"Cu": [2.63, 2.63, 2.63, 2.63, 2.63, 2.63, 2.84, 2.84, 2.84]}, "largest_move_of_the_host_A": 0.18, "guest_Bader_charge_e": 1.45, "guest_Hirshfeld_moment_muB": 0.0, "change_in_work_function_eV": -0.45, "segregation_energy_eV": -0.42}, "rev-vdW-DF2": {"guest_Hirshfeld_moment_muB": 0.0}, "RPBE+D4": {"guest_Hirshfeld_moment_muB": 0.0}, "change_in_work_of_separation_eV_per_guest": {"r²SCAN+rVV10": 0.72, "rev-vdW-DF2": 0.74, "RPBE+D4": 0.21}, "at_this_coverage": {"r²SCAN+rVV10": {"J_m2": 0.18, "percent_of_the_clean_work": 35.7}}, "agreement": "The methods agree on the sign. In r²SCAN+rVV10, rev-vdW-DF2 and RPBE+D4 it raises the work of separation of the interface. They span 0.53 eV, or 72% of the largest."}, "with_the_guest_on_the_face_of_the_other_material": {"form": "added, 2.0 Å beyond the outermost plane of the face of C", "r²SCAN+rVV10": {"guest_to_neighbours_A": {"C": [2.48, 2.48, 2.48, 2.48, 2.48, 2.48]}, "largest_move_of_the_host_A": 0.21, "guest_Bader_charge_e": 0.78, "guest_Hirshfeld_moment_muB": 2.54, "change_in_work_function_eV": -0.6, "segregation_energy_eV": 3.78}, "rev-vdW-DF2": {"guest_Hirshfeld_moment_muB": 2.39}, "RPBE+D4": {"guest_Hirshfeld_moment_muB": 2.41}, "change_in_work_of_separation_eV_per_guest": {"r²SCAN+rVV10": 4.92, "rev-vdW-DF2": 4.88, "RPBE+D4": 4.14}, "at_this_coverage": {"r²SCAN+rVV10": {"J_m2": 1.2, "percent_of_the_clean_work": 244.3}}, "agreement": "The methods agree on the sign. In r²SCAN+rVV10, rev-vdW-DF2 and RPBE+D4 it raises the work of this parting, which isn't the easiest. They span 0.78 eV, or 16% of the largest."}, "notes_on_the_results": {"doubts": ["In RPBE+D4, on the faces, the program questioned a state or an energy (dispersion_reference_change)."]}}, "structure": {"about": "The lowest form at the interface, relaxed in r²SCAN+rVV10, in Å, from the guest outwards. The interface is normal to z.", "cell": [[7.552, 4.36, 0.0], [-7.552, 4.36, 0.0], [0.0, 0.0, 22.1]], "atoms": "Zr 0.00 0.00 0.00; C -1.32 -0.30 2.28; C -0.35 -1.31 2.28; C -0.93 1.05 2.27; C 1.02 -0.98 2.27; C 0.44 1.38 2.26; C 1.41 0.37 2.26; Cu 1.25 2.21 -0.91; Cu 2.54 -0.01 -0.91; Cu -1.29 2.21 -0.91; Cu 1.28 -2.21 -0.91; Cu -2.56 -0.02 -0.90; Cu -1.29 -2.21 -0.90; Cu 1.22 0.70 -2.88; Cu -1.26 0.70 -2.88; Cu -0.02 -1.44 -2.88; C -2.68 -0.64 2.33; C -0.73 -2.66 2.33; C -1.90 2.05 2.32; C 1.99 -1.99 2.33; C 0.82 2.72 2.32; C 2.76 0.70 2.32; Cu -0.02 2.89 -2.95; Cu 2.50 -1.46 -2.95; Cu -2.53 -1.46 -2.94; C -3.06 -1.98 2.36; C -2.09 -2.99 2.36; C -3.64 0.37 2.36; C 0.24 -3.66 2.36; C -3.25 1.71 2.36; C 1.59 -3.32 2.36; C -1.50 3.39 2.36; C 3.34 -1.64 2.36; C -0.15 3.72 2.36; C 3.73 -0.30 2.36; C 2.18 3.05 2.35; C 3.15 2.05 2.35; Cu 3.76 2.17 -0.92; Cu -3.78 2.17 -0.92; Cu 2.50 2.90 -2.95; Cu 3.76 0.72 -2.96; Cu -2.54 2.90 -2.95; Cu -3.79 0.72 -2.95; Cu 5.02 -0.01 -0.92; Cu -5.05 -0.01 -0.92; Cu -0.03 1.43 -4.97; Cu 1.23 -0.74 -4.97; Cu -1.28 -0.74 -4.97; C -4.99 0.03 2.37; C 5.08 0.03 2.37; C 0.23 0.24 5.66; Cu 2.48 1.43 -4.98; Cu -2.54 1.43 -4.98; C -1.12 -0.10 5.66; Cu -0.03 -2.91 -4.98; C 1.20 -0.77 5.66; C 0.62 1.58 5.66; C -1.51 -1.44 5.66; C -2.09 0.91 5.66; C 0.81 -2.11 5.66; C -0.54 -2.44 5.66; C 2.56 -0.43 5.66; C -0.35 2.59 5.66; Cu 1.23 3.61 -4.99; Cu 3.75 -0.75 -5.00; C 1.98 1.92 5.66; Cu -1.28 3.62 -4.99; Cu -3.80 -0.75 -4.99; C -1.70 2.25 5.66; C 2.94 0.91 5.66; C -2.86 -1.77 5.65; C -3.45 0.57 5.65; C 1.78 -3.11 5.66; C 3.53 -1.44 5.66; C -3.83 -0.77 5.65; C -0.93 -3.79 5.66; C 0.04 3.93 5.66; Cu 6.28 0.71 -2.95; Cu -6.31 0.71 -2.95; Cu -0.03 -0.02 -7.03; C 4.30 1.24 5.66; Cu 5.01 1.44 -4.99; Cu -5.06 1.44 -4.99; C -4.41 1.58 5.66; Cu 1.22 2.16 -7.04; Cu 2.48 -0.02 -7.04; Cu -1.29 2.16 -7.04; Cu 1.23 -2.20 -7.04; Cu -2.55 -0.02 -7.04; Cu -1.29 -2.20 -7.04; C 4.88 -1.10 5.66; Cu 7.54 0.00 -0.92; C 5.27 0.24 5.66; C -5.19 -1.10 5.65; Cu 3.74 2.16 -7.04; Cu -3.80 2.16 -7.04; C -6.16 -0.10 5.66; Cu 5.00 -0.02 -7.04; Cu -5.07 -0.02 -7.04; Cu -0.06 -0.04 8.92; Cu 1.22 0.70 -9.09; Cu -1.30 0.70 -9.09; Cu -0.04 -1.48 -9.09; Cu 2.46 -0.04 8.92; Cu 1.20 2.14 8.92; Cu -1.32 2.14 8.92; Cu 1.20 -2.22 8.92; Cu -1.31 -2.22 8.92; Cu -2.58 -0.04 8.92; Cu -0.04 2.88 -9.09; Cu 2.48 -1.48 -9.09; Cu -2.56 -1.48 -9.09; Cu 2.47 2.88 -9.09; Cu 3.74 0.70 -9.10; Cu -2.55 2.88 -9.10; Cu -3.82 0.70 -9.09; Cu 3.72 2.14 8.92; Cu -0.06 4.32 8.92; Cu -3.84 2.14 8.92; Cu 4.98 -0.04 8.92; Cu -5.09 -0.04 8.92; Cu 7.52 -0.02 -7.04; Cu -0.05 1.42 10.96; Cu 1.21 -0.76 10.96; Cu 6.25 0.70 -9.10; Cu -1.31 -0.76 10.96; Cu -6.33 0.70 -9.10; Cu 2.46 1.42 10.96; Cu -2.57 1.42 10.96; Cu -0.05 -2.94 10.96; Cu 1.21 3.60 10.96; Cu 3.73 -0.76 10.95; Cu -1.31 3.60 10.95; Cu -3.83 -0.76 10.96; Cu 4.98 1.42 10.96; Cu -5.09 1.42 10.96"}, "run_times": ["r²SCAN+rVV10 stresses of the perfect crystal, for its lattice, in the DFT code (1 atoms): 5 s on 16 vCPUs (AMD EPYC).", "relaxations with the learned potential PET-MAD, which propose the guest's sites, 3 runs (108 to 136 atoms): 120 to 169 s each on 16 vCPUs (AMD EPYC, Intel Xeon).", "r²SCAN+rVV10 relaxation, 17 runs (108 to 137 atoms): 95 to 2,364 s each on 8 vCPUs (AMD EPYC, Intel Xeon).", "r²SCAN+rVV10 single point, with a search for lower electronic states, in the DFT code, 10 runs (108 to 137 atoms): 357 to 952 s each on 16 vCPUs (AMD EPYC, Intel Xeon).", "rev-vdW-DF2 stresses of the perfect crystal, for its lattice, in the DFT code (1 atoms): 6 s on 16 vCPUs (AMD EPYC).", "rev-vdW-DF2 single point, with a search for lower electronic states, in the DFT code, 2 runs (108 atoms): 392 to 519 s each on 8 vCPUs (AMD EPYC).", "RPBE+D4 stresses of the perfect crystal, for its lattice, in the DFT code (1 atoms): 6 s on 16 vCPUs (AMD EPYC).", "RPBE+D4 single point, with a search for lower electronic states, in the DFT code, 2 runs (108 atoms): 452 to 714 s each on 8 vCPUs (AMD EPYC, Intel Xeon).", "rev-vdW-DF2 single point, with a search for lower electronic states, in the DFT code, 3 runs (136 to 137 atoms): 26 to 40 s each on one H100.", "rev-vdW-DF2 single point, with a search for lower electronic states, in the DFT code (136 atoms): 227 s on 16 vCPUs (AMD EPYC).", "RPBE+D4 single point, with a search for lower electronic states, in the DFT code, 3 runs (136 to 137 atoms): 23 to 38 s each on one H100.", "RPBE+D4 single point, with a search for lower electronic states, in the DFT code (136 atoms): 257 s on 16 vCPUs (AMD EPYC).", "r²SCAN+rVV10 single point, with a search for lower electronic states, in the DFT code, 3 runs (136 to 137 atoms): 48 to 171 s each on one H100.", "r²SCAN+rVV10 relaxation (137 atoms): 26 s on one H100.", "rev-vdW-DF2 single point, with a search for lower electronic states, in the DFT code (136 atoms): 24 s on one H200.", "RPBE+D4 single point, with a search for lower electronic states, in the DFT code (136 atoms): 29 s on one H200."]}